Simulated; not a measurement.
{"formula": "Ti4Nb3Rh", "space_group": "Pmmm", "property": "magnetic ordering temperature, exchange couplings and magnons", "method": {"name": "r²SCAN linear response, with a classical Monte Carlo", "program": "The DFT code and UppASD 6.0.2"}, "notes": ["The spins are turned slightly, with all the electrons free to relax, and the energy is mapped on E = −Σ J e·e over pairs of unit vectors, so a positive J favours parallel spins.", "The Curie–Weiss temperature is much rougher than an ordering temperature, and can have the wrong sign where couplings compete.", "A coupling's neighbours are the number of such pairs that an atom of its first site has, on average.", "An element's sites are numbered as they come in the structure.", "The remaining notes are on the crystal's structure and ground state.", "r²SCAN can give a metal moments that are too large, or that the real one lacks, and can choose the wrong order."], "caution": "Some of these results are doubtful; see the notes after them.", "values": {"neel_temperature_K": 88, "mean_field_temperature_K": 126, "curie_weiss_temperature_K": -2.8, "model_keeps_the_order": true, "magnon_bandwidth_meV": 158, "fastest_magnon_speed_km_per_s": null, "mean_spins_with_what_they_induce_μB": {"Ti1": 1.71, "Ti3": 0.39}, "chief_couplings": [{"pair": "Ti1–Ti1", "distance_Å": 3.16, "neighbours": 2, "spins": "opposed", "J_meV": -3.2}, {"pair": "Ti1–Ti1", "distance_Å": 4.54, "neighbours": 2, "spins": "parallel", "J_meV": 3.4}, {"pair": "Ti1–Ti1", "distance_Å": 6.32, "neighbours": 2, "spins": "parallel", "J_meV": -8.4}, {"pair": "Ti1–Ti1", "distance_Å": 7.78, "neighbours": 4, "spins": "parallel", "J_meV": 3.1}, {"pair": "Ti1–Ti1", "distance_Å": 9.27, "neighbours": 2, "spins": "parallel", "J_meV": 1.7}, {"pair": "Ti3–Ti3", "distance_Å": 3.16, "neighbours": 2, "spins": "opposed", "J_meV": -0.6}, {"pair": "Ti3–Ti3", "distance_Å": 4.54, "neighbours": 2, "spins": "parallel", "J_meV": 1.4}, {"pair": "Ti1–Ti3", "distance_Å": 3.36, "neighbours": 4, "spins": "opposed", "J_meV": -3.3}, {"pair": "Ti1–Ti3", "distance_Å": 4.62, "neighbours": 8, "spins": "parallel", "J_meV": 1.8}]}, "structure": {"cell": {"a": 3.161, "b": 4.538, "c": 9.267}, "sites": [["Ti", "1a", 0, 0, 0], ["Ti", "1c", 0, 0, 0.5], ["Ti", "2r", 0, 0.5, 0.2677], ["Nb", "1f", 0.5, 0.5, 0], ["Nb", "2s", 0.5, 0, 0.2509], ["Rh", "1h", 0.5, 0.5, 0.5]], "relaxed_in": "r²SCAN", "starting_structure": "a calculated one from the Alexandria database"}, "ground_state": {"method": "r²SCAN", "program": "dft", "energy_above_hull_meV_per_atom": 79, "magnetic_order": "antiferromagnetic"}, "notes_on_the_results": {"notes": ["In this calculation it is a metal.", "All of one atom's couplings add up to: Ti1 +45.5, Ti3 +21.9 meV. In such a sum each counts as positive where it favours this order. The model fades them out between 12 and 24 Å, and each sum is of the faded ones, though the chief couplings are given whole. Couplings that aren't listed change these sums markedly. In the model, parallel spins lie 14 meV per spin above this order, with the structure held.", "In the model this order is stable against every small turn, so no spiral, canting or other order lies lower.", "Pairs with the small moments of Ti3 carry 65% of the couplings. Such moments change their size as they turn, which the model leaves out, so the temperatures are rough. Couplings that oppose this order cancel 38% of those that favour it. The Monte Carlo's figure is sensitive to errors in that share.", "The magnons are from linear spin-wave theory without anisotropy. The long waves' speed in the slowest direction couldn't be settled. The higher magnons would be broadened by the electrons' spin flips.", "The response is on a k-mesh of 432 points, with a smearing of 0.1 eV.", "A metal's distant couplings converge slowly. In our test on 142 metals of up to 16 atoms, by the force theorem, a k-mesh 1.5 times as fine, with the couplings faded out by 36 Å, changed the mean-field temperature by a median 1%. It changed those stiffnesses and magnon speeds that we would give as values by a median 3%, and one in ten by over 14%, and it reversed the order's stability against small turns in 9 of the metals.", "The state that began with all its spins parallel has moments of quite other sizes, and lies 4.7 meV per spin above this order in r²SCAN, which is far less than in the model. The long magnons' speed rests on that energy, so the model's, 31 km/s, isn't given as a value."]}, "run_times": {"this_property": ["r²SCAN single point (16 atoms, 60 k-points, spin-polarised, light settings): 26 s on 4 vCPUs (AMD EPYC).", "r²SCAN single point with exchange couplings (16 atoms, 432 k-points, spin-polarised): 41 min on 60 vCPUs (Intel Xeon).", "UppASD, classical Heisenberg Monte Carlo temperature scan with the model's ground state and spin waves (6 spins and 3,948 couplings per cell, supercells of some thousands of spins): 5.5 min on 4 vCPUs (AMD EPYC).", "Together these used 41 vCPU-hours."]}}